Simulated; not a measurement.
{"material": "amorphous SiO₂/largely crystalline HfO₂ with an oxide layer of 50% Ge and 50% Ti", "family": "dipole layers between amorphous silica and largely crystalline hafnia", "design": {"dopant": "Ge", "codopant": "Ti", "share": 50}, "added_cations_1e14_per_cm2": {"Ge": 3.63, "Ti": 3.63}, "method": "Learned potentials made this structure. NEP89 quenched the two films, and PET-MAD relaxed them, and then, with every mass set to 25 u, melted the middle of the stack at 5000 K, held it at 3200 K for 4.5 ps, cooled it to 1400 K in 9 ps and then to 100 K, and relaxed it. r²SCAN at 500 eV (PAW, Γ point, dipole correction) then relaxed it for up to 12 steps, towards 0.12 eV/Å. Atoms tagged 0 stayed where the potentials put them, and those tagged 2 moved as one body. The undoped stacks' and crystalline oxides' values were calculated beforehand in the DFT code, with the same PAW files. A threshold shift is the vacuum step of a blank, which is the same stack with a layer of HfO₂, less this stack's.", "check_against_measurements": "This method missed its check: for six elements, differences between mean shifts were 0.32 V off, where 0.25 was allowed and predicting no change gives 0.44. That supports a large change's direction, and not its size. The other quantities are unchecked. No measured shift was compared for Ge. Measured with Ti alone, in other stacks: about +0.25 V for 1 nm of its oxide (Maeng et al., Applied Physics Letters 96, 082905, 2010).", "limits": "There is no silicon channel, gate metal or fixed charge, and the layer was put at the interface by hand. The potentials have no explicit long-range electrostatics. PET-MAD's energies favour large dipoles more than r²SCAN's do, so it probably exaggerates differences between layers. The slab's free faces can set its gap. The melt's height is fixed by an assumed volume for each oxide, which the added thickness mostly repeats.", "note": "This is one small glass. Its step scatters from glass to glass by 0.6 to 1.2 V, depending on the layer, so only the mean of many is a prediction. A state's shares are as the DFT code divides it among the atoms, and another division would give other shares.", "zero_of_the_shifts": "The blank only adds HfO₂ to HfO₂, which should shift nothing, yet its vacuum step lies 0.26 ± 0.05 V from that of the stack with no layer, for an unknown cause. So the zero of these shifts is unsure by about that much, and those from the blank were mostly more negative than the measured ones. This layer's mean shift is negative from the blank and positive from the stack with no layer, so the calculation doesn't show which way it moves a threshold.", "threshold_shift_of_all_cells_V": {"mean": -0.12, "standard_error": 0.07, "cells": 124, "mean_from_the_stack_with_no_layer": 0.134}, "r2SCAN": {"vacuum_step_hafnia_less_silica_eV": 0.183, "slab_gap_eV": 2.185, "highest_filled_state_shares": {"Si": 0.0, "O": 0.96, "Hf": 0.04, "Ge": 0.0, "Ti": 0.0}, "lowest_empty_state_shares": {"Si": 0.01, "O": 0.24, "Hf": 0.01, "Ge": 0.01, "Ti": 0.73}, "threshold_shift_V": -1.799, "largest_force_left_eV_per_angstrom": 0.089, "dopants": {"Ge": {"effective_coordination_number": 3.97, "oxygen_bond_angstrom": 1.757, "share_of_its_oxygens_on_Si": 0.07, "share_of_its_oxygens_on_Hf": 0.57}, "Ti": {"effective_coordination_number": 4.29, "oxygen_bond_angstrom": 1.872, "share_of_its_oxygens_on_Si": 0.22, "share_of_its_oxygens_on_Hf": 0.61}}, "Si_O_Si_bridges": 46, "oxygens_on_one_Si": 4, "O_O_bonds": 0}, "structure_from_the_learned_potentials": {"cell_angstrom": [10.5, 10.5, 29.0], "elements": "Si O Si O O O O O O Si O O O O Si Si O Si O Si O O O O Si O Si Si O O Si O O Si Si Si O O O Si O Si O O O Si Si Si Si O O O O O O O O O O O Si Si O O Si O O Si O O O O Hf O O O O O O O O O O O Hf Hf Hf O Hf O O O O O Hf Hf O O Hf O Hf O O O Hf O O O O Hf Hf O O Hf O O O O Hf Hf O O Hf Hf O O Hf O O Hf O O O Hf Hf O O O Hf O Hf O Hf O Ge Ti O O O O O O O O Ge Ge O Ti Ge O O O O Ti O O Ti O", "tags": "111010101100101011100001100001100000100110101101111001101110001000011100111121222112111212221112212122221211222122212111211211122111122112212222111111111111111111111111", "positions_angstrom": [[4.774, 10.101, 12.671], [0.025, 0.908, 10.275], [2.369, 8.771, 11.446], [9.895, 1.526, 6.166], [5.995, 3.168, 12.301], [2.95, 8.216, 5.444], [3.723, 8.929, 12.345], [3.954, 6.67, 8.868], [8.502, 3.169, 13.093], [0.24, 0.582, 11.855], [7.539, 0.433, 5.397], [5.524, 9.154, 5.368], [1.638, 7.327, 11.594], [8.316, 4.594, 7.809], [6.804, 8.999, 10.802], [4.426, 3.384, 8.691], [3.285, 3.224, 12.469], [7.245, 4.521, 9.015], [1.804, 2.754, 10.41], [0.412, 2.685, 6.708], [1.203, 8.597, 7.355], [1.874, 0.763, 8.333], [1.94, 2.366, 6.292], [7.341, 6.024, 9.651], [8.136, 6.337, 11.032], [10.326, 4.081, 6.144], [7.068, 9.426, 5.839], [8.041, 10.284, 8.438], [0.317, 2.795, 8.337], [5.501, 8.492, 10.03], [1.711, 3.12, 12.007], [9.375, 7.399, 7.389], [2.1, 6.208, 6.938], [9.219, 7.242, 5.772], [4.06, 9.236, 6.098], [2.875, 1.327, 7.143], [0.881, 1.858, 12.619], [3.12, 4.274, 8.363], [8.546, 5.795, 5.446], [7.467, 3.767, 11.976], [6.369, 9.728, 12.257], [1.636, 7.568, 6.165], [7.828, 7.895, 11.328], [5.764, 4.244, 8.338], [7.654, 3.561, 10.32], [4.597, 2.576, 11.765], [8.265, 1.59, 6.274], [4.177, 8.259, 9.105], [0.581, 6.798, 10.468], [4.566, 2.914, 10.205], [7.575, 10.13, 9.962], [0.289, 7.352, 5.239], [3.415, 0.221, 6.099], [9.736, 6.084, 10.986], [2.926, 8.9, 9.92], [9.588, 9.929, 8.102], [7.528, 5.384, 12.177], [4.468, 0.958, 11.894], [9.29, 0.248, 12.492], [7.849, 1.303, 7.853], [10.303, 8.498, 8.152], [2.657, 5.803, 8.412], [1.417, 5.88, 9.45], [7.112, 9.356, 7.471], [8.732, 4.411, 6.265], [4.313, 8.902, 7.649], [8.168, 8.371, 5.237], [1.03, 1.779, 9.349], [1.321, 9.884, 11.925], [0.033, 8.12, 9.694], [4.19, 2.051, 7.789], [7.878, 3.098, 5.772], [3.931, 9.85, 18.524], [8.787, 8.566, 18.856], [9.997, 3.289, 18.399], [4.265, 0.188, 16.752], [0.689, 4.199, 23.762], [1.878, 3.008, 16.597], [4.19, 4.2, 23.762], [0.69, 9.448, 23.762], [9.442, 1.79, 21.753], [4.241, 0.616, 19.987], [0.955, 4.442, 12.543], [7.69, 9.447, 23.762], [7.289, 9.745, 18.173], [6.526, 6.809, 16.118], [8.154, 4.554, 18.313], [4.191, 9.448, 23.762], [4.536, 5.039, 18.421], [5.941, 9.765, 21.942], [5.939, 1.792, 21.753], [9.441, 9.765, 21.942], [9.078, 0.478, 17.94], [5.582, 9.02, 18.904], [6.135, 2.093, 16.058], [2.439, 8.298, 23.333], [4.187, 7.008, 23.7], [0.096, 7.002, 14.012], [9.441, 3.048, 23.335], [0.34, 0.443, 19.951], [4.191, 5.633, 22.232], [7.692, 4.198, 23.763], [7.693, 7.006, 23.703], [4.192, 1.758, 23.709], [9.59, 6.949, 19.678], [2.44, 4.517, 21.944], [7.519, 1.121, 14.752], [6.299, 1.106, 17.845], [9.441, 4.512, 21.94], [5.941, 3.048, 23.336], [9.441, 8.297, 23.333], [7.604, 0.518, 20.093], [0.69, 7.006, 23.706], [4.192, 0.386, 22.237], [2.435, 7.044, 21.748], [2.449, 5.263, 18.352], [0.691, 1.757, 23.708], [6.496, 5.681, 17.788], [0.818, 4.532, 17.382], [0.12, 9.665, 18.285], [2.442, 1.795, 21.754], [7.803, 3.333, 16.239], [9.31, 1.699, 19.567], [2.44, 3.05, 23.337], [2.915, 8.029, 18.132], [4.042, 6.201, 20.03], [4.43, 4.481, 15.003], [5.942, 4.515, 21.944], [5.941, 7.041, 21.75], [5.89, 1.909, 19.717], [8.043, 5.669, 19.996], [4.25, 6.239, 16.544], [7.62, 3.029, 19.456], [7.692, 0.383, 22.235], [0.69, 5.635, 22.232], [8.42, 6.556, 15.735], [2.743, 5.275, 14.33], [7.69, 1.756, 23.704], [0.692, 0.385, 22.236], [0.766, 5.745, 20.155], [7.693, 5.632, 22.233], [9.444, 7.04, 21.75], [5.94, 8.298, 23.332], [2.442, 9.769, 21.945], [1.331, 1.438, 16.09], [2.259, 6.767, 19.748], [9.728, 5.798, 17.975], [6.765, 8.731, 16.528], [2.962, 8.444, 15.328], [4.793, 3.489, 19.519], [8.578, 8.891, 14.364], [0.851, 8.151, 19.504], [4.995, 3.681, 16.83], [10.407, 8.665, 16.504], [3.495, 10.103, 15.316], [9.621, 7.738, 15.285], [4.906, 10.193, 14.26], [9.069, 2.942, 14.888], [2.761, 7.194, 16.539], [1.336, 6.239, 16.225], [10.333, 4.294, 15.285], [1.589, 0.272, 17.399], [5.872, 5.696, 14.589], [7.949, 10.304, 13.605], [10.21, 1.619, 15.393], [2.277, 0.711, 14.771], [0.967, 5.404, 14.161], [4.953, 2.602, 14.59]]}, "structure_after_r2SCAN": {"cell_angstrom": [10.5, 10.5, 29.0], "elements": "Si O Si O O O O O O Si O O O O Si Si O Si O Si O O O O Si O Si Si O O Si O O Si Si Si O O O Si O Si O O O Si Si Si Si O O O O O O O O O O O Si Si O O Si O O Si O O O O Hf O O O O O O O O O O O Hf Hf Hf O Hf O O O O O Hf Hf O O Hf O Hf O O O Hf O O O O Hf Hf O O Hf O O O O Hf Hf O O Hf Hf O O Hf O O Hf O O O Hf Hf O O O Hf O Hf O Hf O Ge Ti O O O O O O O O Ge Ge O Ti Ge O O O O Ti O O Ti O", "tags": "111010101100101011100001100001100000100110101101111001101110001000011100111121222112111212221112212122221211222122212111211211122111122112212222111111111111111111111111", "positions_angstrom": [[4.719, 10.062, 12.708], [-0.007, 0.892, 10.262], [2.362, 8.717, 11.411], [9.895, 1.526, 6.166], [5.911, 3.224, 12.277], [2.95, 8.216, 5.444], [3.716, 8.871, 12.295], [3.954, 6.67, 8.868], [8.387, 2.988, 13.042], [0.23, 0.512, 11.832], [7.539, 0.433, 5.397], [5.524, 9.154, 5.368], [1.632, 7.28, 11.577], [8.316, 4.594, 7.809], [6.775, 8.991, 10.813], [4.426, 3.384, 8.691], [3.23, 3.212, 12.456], [7.241, 4.513, 9.018], [1.806, 2.695, 10.401], [0.412, 2.685, 6.708], [1.203, 8.597, 7.355], [1.874, 0.763, 8.333], [1.94, 2.366, 6.292], [7.315, 6.007, 9.667], [8.122, 6.314, 11.045], [10.326, 4.081, 6.144], [7.068, 9.426, 5.839], [8.041, 10.284, 8.438], [0.317, 2.795, 8.337], [5.487, 8.493, 10.02], [1.653, 3.052, 11.988], [9.375, 7.399, 7.389], [2.1, 6.208, 6.938], [9.219, 7.242, 5.772], [4.06, 9.236, 6.098], [2.875, 1.327, 7.143], [0.891, 1.76, 12.619], [3.12, 4.274, 8.363], [8.546, 5.795, 5.446], [7.417, 3.725, 11.966], [6.32, 9.697, 12.274], [1.636, 7.568, 6.165], [7.786, 7.872, 11.343], [5.764, 4.244, 8.338], [7.62, 3.536, 10.307], [4.554, 2.54, 11.769], [8.265, 1.59, 6.274], [4.17, 8.255, 9.099], [0.566, 6.776, 10.455], [4.532, 2.873, 10.197], [7.564, 10.109, 9.962], [0.289, 7.352, 5.239], [3.415, 0.221, 6.099], [9.716, 6.069, 10.951], [2.898, 8.876, 9.882], [9.588, 9.929, 8.102], [7.561, 5.335, 12.192], [4.441, 0.917, 11.904], [9.302, 0.106, 12.46], [7.849, 1.303, 7.853], [10.303, 8.498, 8.152], [2.657, 5.803, 8.412], [1.403, 5.868, 9.428], [7.112, 9.356, 7.471], [8.732, 4.411, 6.265], [4.313, 8.902, 7.649], [8.168, 8.371, 5.237], [1.009, 1.754, 9.343], [1.317, 9.828, 11.86], [0.029, 8.112, 9.689], [4.19, 2.051, 7.789], [7.878, 3.098, 5.772], [3.602, 9.34, 18.487], [8.464, 8.072, 18.759], [9.676, 2.807, 18.349], [3.897, -0.254, 16.764], [0.334, 3.648, 23.688], [1.549, 2.581, 16.539], [3.836, 3.649, 23.688], [0.335, 8.898, 23.689], [9.087, 1.239, 21.679], [3.927, 0.116, 19.925], [0.797, 4.317, 12.465], [7.336, 8.896, 23.688], [6.987, 9.301, 18.087], [6.274, 6.398, 16.046], [7.82, 4.042, 18.286], [3.837, 8.897, 23.688], [4.25, 4.615, 18.32], [5.586, 9.214, 21.869], [5.584, 1.241, 21.679], [9.087, 9.214, 21.868], [8.782, 0.003, 17.874], [5.275, 8.535, 18.784], [5.842, 1.738, 15.972], [2.085, 7.747, 23.259], [3.832, 6.457, 23.626], [-0.124, 6.71, 13.935], [9.087, 2.497, 23.261], [0.011, -0.075, 19.906], [3.836, 5.082, 22.158], [7.338, 3.648, 23.689], [7.338, 6.455, 23.629], [3.837, 1.207, 23.635], [9.241, 6.452, 19.611], [2.086, 3.966, 21.87], [7.323, 0.898, 14.644], [6.015, 0.685, 17.726], [9.087, 3.961, 21.866], [5.586, 2.497, 23.262], [9.087, 7.746, 23.26], [7.262, -0.005, 19.997], [0.336, 6.455, 23.632], [3.838, -0.165, 22.163], [2.08, 6.493, 21.675], [2.157, 4.8, 18.254], [0.337, 1.206, 23.634], [6.22, 5.228, 17.694], [0.488, 4.097, 17.361], [-0.189, 9.182, 18.25], [2.088, 1.244, 21.68], [7.514, 2.974, 16.209], [8.986, 1.204, 19.512], [2.086, 2.499, 23.263], [2.561, 7.573, 18.04], [3.704, 5.698, 19.952], [4.172, 4.13, 14.851], [5.587, 3.964, 21.87], [5.587, 6.49, 21.677], [5.572, 1.405, 19.65], [7.699, 5.17, 19.936], [3.982, 5.838, 16.472], [7.318, 2.513, 19.448], [7.337, -0.168, 22.161], [0.336, 5.084, 22.159], [8.152, 6.208, 15.558], [2.476, 5.028, 14.325], [7.336, 1.205, 23.631], [0.338, -0.166, 22.162], [0.412, 5.194, 20.052], [7.338, 5.081, 22.159], [9.089, 6.49, 21.677], [5.586, 7.747, 23.258], [2.087, 9.218, 21.871], [1.011, 1.005, 16.045], [1.905, 6.236, 19.68], [9.352, 5.316, 17.888], [6.483, 8.32, 16.411], [2.78, 8.014, 15.202], [4.545, 3.014, 19.324], [8.427, 8.663, 14.323], [0.516, 7.62, 19.45], [4.677, 3.282, 16.664], [10.173, 8.238, 16.446], [3.234, 9.697, 15.268], [9.36, 7.4, 15.202], [4.705, 10.031, 14.308], [8.8, 2.624, 14.864], [2.481, 6.777, 16.429], [1.021, 5.84, 16.195], [10.07, 3.934, 15.256], [1.218, -0.15, 17.35], [5.618, 5.337, 14.488], [7.955, 10.135, 13.564], [9.912, 1.237, 15.296], [1.982, 0.277, 14.737], [0.703, 5.113, 14.178], [4.788, 2.276, 14.408]]}, "run_times": ["melt and quench of 2 cells with the learned potential PET-MAD, 64 runs (168 atoms): 2,103 to 5,665 s each on 4 vCPUs (AMD EPYC, Intel Xeon).", "r²SCAN relaxation, 126 runs (168 atoms): 106 to 608 s each on 16 vCPUs (AMD EPYC, Intel Xeon).", "HSE06 single point, 4 runs (168 atoms): 455 to 755 s each on 16 vCPUs (AMD EPYC)."]}